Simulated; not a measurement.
{"formula": "BaSrCa2Te4", "space_group": "P2/m", "property": "phonon spectrum", "method": {"name": "harmonic phonons by finite displacements in r²SCAN+rVV10", "program": "The DFT code for the forces and phonopy 4.13 for the interpolation, with our own scripts for the force constants and sums", "known_error": "In our tests of r²SCAN on insulators without moments, the highest optical frequency at Γ, without any longitudinal shift, was typically 1.3% from the measured one (91 crystals) and the entropy at 298 K 1.2% (62), with nine in ten within about 6 and 4%, but one soft polar mode was 30% too low."}, "notes": ["The force constants are from frozen waves at 8 distinct wavevectors, on a superlattice that is at least 9 Å across.", "The LO–TO splitting is from Born charges and ε∞ found by perturbation theory with r²SCAN.", "The optical frequencies at Γ are without the shift of the longitudinal modes.", "On a superlattice under 10 Å across the displacements may be off by 5% or more, since it has few of the long waves on which they rest.", "The sums over the modes are given whether or not the crystal survives to each temperature, and leave out anharmonicity and thermal expansion.", "An instability between the calculated wavevectors could be missed, as could a weak one to a uniform strain.", "The Debye temperature is that of a Debye spectrum with the same mean frequency, and can lie far from the usual one, which rests on the sound waves.", "The dispersion's lines are in the reciprocal axes of the conventional cell, and run from Γ up to the wave that doubles the primitive cell. A point with * is interpolated, which is least sure for the lowest branches, and can make a real mode imaginary. At ζ = 0 the longitudinal modes have their shift for that direction. On a superlattice under 10 Å across, a low mode with * can be off by half or more, as one was in our test of HfVGe.", "Wavevectors q are in the reciprocal axes of the conventional cell.", "The values leave out spin–orbit coupling.", "The remaining notes are on the crystal's structure and ground state.", "The gap in r²SCAN+rVV10 is typically 20 to 30% too narrow, by our tests.", "With spin–orbit coupling a gap in r²SCAN+rVV10 is usually too narrow, so it needn't be nearer the real one than the gap without."], "structure": {"cell": {"a": 8.077, "b": 4.66, "c": 8.091, "beta": 109.4}, "sites": [["Ba", "1a", 0, 0, 0], ["Sr", "1e", 0.5, 0.5, 0], ["Ca", "1f", 0, 0.5, 0.5], ["Ca", "1g", 0.5, 0, 0.5], ["Te", "2m", 0.2503, 0, 0.7331], ["Te", "2n", 0.2632, 0.5, 0.2716]], "relaxed_in": "r²SCAN+rVV10", "starting_structure": "a calculated one from the Alexandria database"}, "values": {"has_imaginary_modes": false, "highest_frequency_cm-1": 213, "optical_frequencies_at_gamma_cm-1": [50, 51, 74, 79, 81, 94, 96, 97, 98, 102, 106, 106, 115, 119, 127, 138, 145, 154, 160, 190, 194], "highest_longitudinal_frequency_at_gamma_cm-1": 213, "frequencies_at_zone_boundary_cm-1": {"q = (1/2, 0, 1/2)": [36, 37, 40, 41, 54, 60, 80, 90, 92, 98, 99, 99, 102, 108, 119, 121, 123, 123, 138, 160, 160, 169, 174, 182], "q = (1/2, 1/2, 1/2)": [49, 50, 51, 53, 75, 75, 79, 81, 94, 95, 102, 103, 105, 106, 106, 114, 127, 127, 140, 148, 152, 161, 190, 191], "q = (0, 0, 1/2)": [49, 49, 57, 57, 59, 69, 72, 75, 77, 78, 88, 96, 108, 109, 110, 118, 129, 138, 144, 152, 155, 160, 182, 212], "q = (1/2, 0, 0)": [51, 51, 51, 53, 65, 69, 72, 72, 78, 82, 86, 92, 109, 109, 114, 116, 125, 129, 137, 158, 160, 174, 187, 202], "q = (0, 1/2, 0)": [53, 59, 61, 65, 69, 71, 80, 89, 93, 99, 102, 105, 106, 107, 113, 114, 125, 127, 141, 148, 161, 167, 167, 180], "q = (1/2, 1/2, 0)": [58, 59, 69, 71, 73, 75, 78, 80, 86, 88, 95, 97, 109, 111, 117, 119, 127, 130, 138, 145, 149, 160, 181, 185], "q = (0, 1/2, 1/2)": [58, 61, 65, 70, 71, 78, 78, 86, 86, 88, 94, 94, 111, 114, 118, 119, 120, 121, 139, 154, 160, 162, 173, 180]}, "dispersion_cm-1": {"(ζ, 0, 0)": {"ζ = 0": [0, 0, 0, 50, 51, 74, 79, 81, 94, 95, 97, 102, 102, 106, 106, 115, 121, 129, 138, 151, 160, 183, 190, 204], "ζ = 1/8*": [14, 14, 19, 52, 53, 75, 79, 79, 88, 93, 100, 100, 104, 105, 108, 114, 122, 129, 138, 152, 160, 183, 190, 204], "ζ = 1/4*": [27, 27, 38, 54, 59, 72, 73, 79, 82, 91, 95, 100, 104, 107, 111, 114, 123, 130, 138, 153, 160, 181, 188, 203], "ζ = 3/8*": [40, 40, 56, 56, 62, 67, 70, 75, 80, 88, 89, 93, 107, 109, 113, 115, 124, 130, 138, 156, 160, 177, 187, 202], "ζ = 1/2": [51, 51, 51, 53, 65, 69, 72, 72, 78, 82, 86, 92, 109, 109, 114, 116, 125, 129, 137, 158, 160, 174, 187, 202]}, "(0, ζ, 0)": {"ζ = 0": [0, 0, 0, 50, 51, 74, 79, 81, 94, 95, 98, 100, 104, 106, 106, 115, 119, 127, 145, 148, 154, 190, 194, 198], "ζ = 1/8*": [18, 25, 34, 54, 61, 73, 78, 80, 88, 89, 100, 102, 104, 108, 111, 117, 119, 125, 145, 150, 153, 186, 189, 197], "ζ = 1/4*": [33, 48, 62, 63, 70, 73, 77, 77, 83, 88, 95, 104, 106, 111, 116, 117, 121, 123, 145, 150, 156, 177, 179, 192], "ζ = 3/8*": [46, 62, 64, 68, 68, 72, 74, 87, 89, 91, 101, 104, 108, 110, 112, 117, 122, 128, 143, 147, 163, 166, 169, 184], "ζ = 1/2": [53, 59, 61, 65, 69, 71, 80, 89, 93, 99, 102, 105, 106, 107, 113, 114, 125, 127, 141, 148, 161, 167, 167, 180]}, "(0, 0, ζ)": {"ζ = 0": [0, 0, 0, 50, 51, 74, 79, 81, 94, 95, 97, 98, 102, 106, 106, 115, 127, 138, 145, 151, 154, 160, 191, 212], "ζ = 1/8*": [14, 14, 20, 52, 53, 75, 78, 79, 88, 92, 101, 102, 102, 104, 107, 115, 127, 138, 145, 151, 154, 160, 190, 212], "ζ = 1/4*": [27, 28, 39, 54, 59, 73, 73, 76, 82, 91, 97, 101, 105, 106, 106, 116, 127, 138, 145, 152, 154, 160, 187, 212], "ζ = 3/8*": [40, 40, 56, 57, 64, 65, 67, 77, 77, 88, 90, 96, 107, 109, 109, 118, 128, 138, 144, 153, 155, 160, 184, 212], "ζ = 1/2": [49, 49, 57, 57, 59, 69, 72, 75, 77, 78, 88, 96, 108, 109, 110, 118, 129, 138, 144, 152, 155, 160, 182, 212]}}, "density_of_states": {"bin_width_cm-1": 20, "percent_of_modes": [0, 2, 11, 18, 16, 20, 9, 11, 7, 6, 1]}, "mean_frequency_cm-1": 107, "mean_frequency_by_element_cm-1": {"Ba": 90, "Sr": 102, "Ca": 152, "Te": 89}, "debye_temperature_of_the_mean_frequency_K": 205, "widest_gap_cm-1": 0, "zero_point_energy_meV_per_atom": 19.8, "vibrational_free_energy_meV_per_atom": {"50 K": 19, "100 K": 12, "200 K": -16, "298 K": -57, "600 K": -224, "1000 K": -505}, "vibrational_entropy_J_per_K_mol_atoms": {"50 K": 7.2, "100 K": 18.9, "200 K": 34.3, "298 K": 43.9, "600 K": 61.1, "1000 K": 73.8}, "isochoric_heat_capacity_J_per_K_mol_atoms": {"50 K": 12.6, "100 K": 20.3, "200 K": 23.6, "298 K": 24.3, "600 K": 24.8, "1000 K": 24.9}, "isochoric_specific_heat_at_298_K_J_per_g_K": 0.239, "mean_on_site_force_constant_N_per_m": {"Ba": 75, "Sr": 59, "Ca": 57, "Te": 67}, "rms_displacement_along_one_axis_at_298_K_Å": {"Ba": 0.105, "Sr": 0.111, "Ca": 0.113, "Te": 0.105}, "rms_displacement_along_one_axis_at_0_K_Å": {"Ba": 0.04, "Sr": 0.046, "Ca": 0.056, "Te": 0.041}, "rms_displacement_by_axis_at_298_K_Å": {"Ba": {"a": 0.106, "b": 0.103, "c": 0.107}, "Sr": {"a": 0.109, "b": 0.11, "c": 0.114}, "Ca": {"a": 0.115, "b": 0.113, "c": 0.111}, "Te": {"a": 0.106, "b": 0.105, "c": 0.105}}}, "ground_state": {"method": "r²SCAN+rVV10", "program": "dft", "energy_above_hull_meV_per_atom": 22, "magnetic_order": "none"}, "notes_on_the_results": {"notes": ["The zone's boundary is listed only where a wave doubles the cell. The softest mode there has 57% of its kinetic energy on Te and 36% on Ba, and moves the atoms mostly along b.", "The spectrum has no gap wider than 6 cm⁻¹."]}, "run_times": {"this_property": ["r²SCAN+rVV10 single point (8 atoms, 96 k-points): 22 s on 4 vCPUs (AMD EPYC).", "r²SCAN+rVV10 single point, 77 runs: from 7 s (8 atoms, 96 k-points) to 28 s (16 atoms, 48 k-points) on 16 vCPUs, summing to 23 min.", "r²SCAN DFPT permittivity and Born charges with their ground state (8 atoms, 54 k-points, further k-points of its own for the field's response): 69 s on 16 vCPUs (Intel Xeon).", "phonopy, phonon spectrum and thermal properties from given force constants (8 atoms): 2 s on 4 vCPUs (AMD EPYC).", "phonopy, phonon density of states from given force constants (8 atoms): 1 s on 4 vCPUs (AMD EPYC).", "phonopy, phonon dispersion from given force constants (8 atoms): 2 s on 4 vCPUs (AMD EPYC).", "Together these used 6.4 vCPU-hours."]}}